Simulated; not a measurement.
{"material": "Pm-3m YbIn(110) on I4/mcm W₂B(101)", "family": "joints between two conductors", "design": {"substrate": "W2B", "film": "YbIn", "fit": 1}, "method": "One abrupt interface between two stoichiometric slabs in vacuum, at 0 K, with the film strained to the substrate. Indices are on the axes of each space group's standard setting. Each crystal was relaxed beforehand in r²SCAN+rVV10 in VASP. The learned potential PET-MAD ranked its faces and endings, and with D3 chose the arrangement, and but for magnetic metals and some other magnets set the film's thinning and inner displacements and each slab's far face, which DFT holds as they are. r²SCAN+rVV10 in our DFT code (PAW, 480 eV, dipole correction) relaxed up to 6 Å on each side of the interface, and the same atoms of each slab alone, for up to three pairs of endings. The values are those of the pair with the highest work of separation less the cost of its two cuts, which is the potential's less what the bare slabs gain in DFT.", "check_against_measurements": {"summary": "The works were compared with published values for 30 pairs. The 6 pairs of solid elements, whose values rest on estimated surface energies, were 0.27 J/m² off (root mean square), but the 24 of a metal on a carbide, nitride or boride, mostly measured as liquid drops and then raised by 28% (the median by which the solid metals' calculated surface energies exceed their liquids' measured surface tensions), were 1.3 J/m² too high on average, and their differences hardly beat predicting none (1.15 against 1.26 J/m²). The work functions of 41 faces, nearly all of elements, were 0.31 eV off, and 0.11 eV too low on average. Works between other compounds, and the distance, are unchecked. About a fifth of the library was added after this comparison: most of its magnets, ordered alloys and semimetals, every crystal of over 24 atoms, and those with Pr, Nd or a noble gas.", "properties": {"work of separation": {"bar": "missed, with an error in a change of 1.18 J/m², against a bar of 0.45 and 1.44 for predicting no change", "least_change_taken_as_resolved": "1.45 J/m²"}, "contact potential": {"bar": "missed, with an error in a change of 0.41 eV, against a bar of 0.30 and 0.82 for predicting no change", "least_change_taken_as_resolved": "0.45 eV"}}}, "warnings": ["Nothing tests how far the two crystals would react in time, or whether this interface could be grown. Other faces, endings or oxygen contents can give very different values."], "caution": "Some of these results are doubtful; see the notes after them.", "substrate": {"formula": "W2B", "space_group": "I4/mcm", "lattice_lengths_A": [5.542, 5.542, 4.753], "face": "(101)", "cells_in_the_ending": 1, "outer_planes_before_relaxing": "WB, W at 0.6 Å, WB at 1.9 Å, W at 2.4 Å", "on_the_relaxed_bare_face": "each element's outermost atom lies at a depth of 0.0 Å for W and 0.0 Å for B", "bare_work_function_eV": 4.44}, "film": {"formula": "YbIn", "space_group": "Pm-3m", "lattice_lengths_A": [3.741, 3.741, 3.741], "face": "(110)", "cells_in_the_ending": 1, "outer_planes_before_relaxing": "YbIn, YbIn at 2.6 Å", "on_the_relaxed_bare_face": "each element's outermost atom lies at a depth of 0.0 Å for In and 0.0 Å for Yb", "note": "The lattice lengths are the unstrained crystal's, and the bare levels the strained film's.", "bare_work_function_eV": 3.73}, "fit": "2 cells of YbIn(110) on 2 of W₂B(101), with [1-10] along [010], in 40.5 Å² and 62 atoms; the film is strained by +4.8% and −2.4% in the plane and +0.9% along its normal", "values": {"work_of_separation_J_per_m2": 3.2, "shortest_distance_across_A": 2.58, "contact_potential_eV": -0.71}, "standard_errors": {}, "definitions": {"work_of_separation_J_per_m2": "The energy to part the interface into two relaxed slabs, with the film still strained.", "shortest_distance_across_A": "The shortest distance between an atom of the substrate and one of the film.", "contact_potential_eV": "The film's work function less the substrate's, on the bare faces that join."}, "search": ["the learned potential PET-MAD, with D3's dispersion, relaxed 32 placings, and has a work of separation of 2.79 J/m² for this one", "W₂B ends, before relaxing and in one cell of its face, in WB, W at 0.6 Å, WB at 1.9 Å, W at 2.4 Å", "YbIn ends, before relaxing and in one cell of its face, in YbIn, YbIn at 2.6 Å", "the potential has no spin, and was given Ca in place of Yb"], "other_endings": [], "bonding": "shortest distance across 2.58 Å (Yb–B, the film's atom first); contacts within 1.17 times their covalent radii and 0.7 Å of both atoms' shortest: Yb–B 4.9 per nm² at 2.58–2.91 Å, In–W 9.9 per nm² at 2.85–2.98 Å, Yb–W 14.8 per nm² at 2.96–3.48 Å", "structure": {"cell_A": [[-3.351, 4.414, 0.0], [-5.816, -4.414, 0.0], [0.0, 0.0, 38.4]], "symbols": "W B W W B W W B W W B W W B W W B W W B W W B W W B W W B W W B W W B W W B W W B W Yb In Yb In Yb In Yb In Yb In Yb In Yb In Yb In Yb In Yb In", "substrate_atoms": 42, "positions_from_the_learned_potential_A": [[-8.11, -0.51, 7.03], [-2.46, 1.62, 7.14], [-5.95, -2.26, 7.43], [-1.37, 0.12, 8.58], [-3.66, 0.75, 9.01], [-2.49, 2.78, 9.27], [-6.04, -2.27, 10.48], [-4.89, -0.22, 10.76], [-2.58, 0.35, 11.05], [-2.56, 2.72, 12.28], [-6.08, -1.14, 12.57], [-6.17, -3.5, 12.86], [-2.65, 0.31, 14.08], [-7.28, -2.02, 14.34], [-5.0, -1.51, 14.68], [-6.27, -3.55, 15.86], [-2.78, 1.4, 16.2], [-7.36, -0.96, 16.51], [-5.1, -1.49, 17.74], [-3.85, 0.54, 17.82], [-1.55, 1.02, 18.14], [-3.53, -0.51, 7.03], [-3.69, -2.79, 7.14], [-4.71, 2.15, 7.43], [-5.95, 0.12, 8.58], [-4.89, -3.67, 9.01], [-3.72, -1.63, 9.27], [-4.81, 2.15, 10.48], [-0.3, -0.22, 10.76], [-7.16, 0.35, 11.05], [-3.79, -1.7, 12.28], [-1.5, -1.14, 12.57], [-4.93, 0.92, 12.86], [-7.23, 0.32, 14.1], [-2.68, -2.01, 14.31], [-3.76, 2.92, 14.67], [-5.04, 0.87, 15.82], [-4.04, -3.02, 16.26], [-2.78, -0.95, 16.47], [-3.84, 2.82, 17.74], [-8.4, 0.57, 17.84], [-6.11, 1.14, 18.14], [-7.37, -1.88, 31.37], [-1.33, -0.78, 31.31], [-5.7, -4.07, 28.54], [-3.02, 1.45, 28.61], [-7.38, -1.86, 25.83], [-1.34, -0.76, 25.83], [-6.09, -3.67, 22.95], [-3.26, 2.01, 23.22], [-7.5, -1.24, 20.23], [-1.65, -0.88, 20.27], [-4.46, 0.33, 31.37], [-4.24, -2.98, 31.31], [-2.8, -1.86, 28.54], [-5.92, -0.75, 28.61], [-4.47, 0.35, 25.83], [-4.25, -2.96, 25.83], [-3.09, -1.56, 23.12], [-6.32, -0.41, 23.24], [-4.37, 0.57, 20.56], [-4.48, -2.56, 20.32]], "relaxed_positions_A": [[-8.11, -0.51, 7.03], [-2.46, 1.62, 7.14], [-5.95, -2.26, 7.43], [-1.37, 0.12, 8.58], [-3.66, 0.75, 9.01], [-2.49, 2.78, 9.27], [-6.04, -2.27, 10.48], [-4.89, -0.22, 10.76], [-2.58, 0.35, 11.05], [-2.56, 2.72, 12.28], [-6.08, -1.14, 12.57], [-6.17, -3.5, 12.86], [-2.64, 0.3, 14.09], [-7.27, -2.04, 14.34], [-4.99, -1.53, 14.68], [-6.27, -3.55, 15.86], [-2.8, 1.38, 16.26], [-7.34, -0.98, 16.52], [-5.06, -1.54, 17.76], [-3.85, 0.57, 17.78], [-1.55, 0.96, 18.18], [-3.53, -0.51, 7.03], [-3.69, -2.79, 7.14], [-4.71, 2.15, 7.43], [-5.95, 0.12, 8.58], [-4.89, -3.67, 9.01], [-3.72, -1.63, 9.27], [-4.81, 2.15, 10.48], [-0.3, -0.22, 10.76], [-7.16, 0.35, 11.05], [-3.79, -1.7, 12.28], [-1.5, -1.14, 12.57], [-4.93, 0.92, 12.86], [-7.22, 0.29, 14.1], [-2.68, -2.04, 14.32], [-3.75, 2.9, 14.68], [-5.03, 0.85, 15.83], [-4.04, -3.05, 16.24], [-2.78, -0.97, 16.48], [-3.83, 2.86, 17.76], [-8.42, 0.55, 17.84], [-6.13, 1.11, 18.13], [-7.54, -1.37, 31.2], [-1.5, -0.27, 31.15], [-5.87, -3.57, 28.38], [-3.18, 1.96, 28.45], [-7.55, -1.36, 25.67], [-1.51, -0.25, 25.67], [-6.11, -3.31, 22.93], [-3.32, 2.29, 22.96], [-7.41, -1.12, 20.0], [-1.44, -0.75, 20.45], [-4.63, 0.83, 31.2], [-4.41, -2.48, 31.15], [-2.96, -1.36, 28.38], [-6.09, -0.25, 28.45], [-4.64, 0.85, 25.67], [-4.42, -2.46, 25.67], [-3.16, -1.13, 23.12], [-6.34, -0.02, 22.96], [-4.19, 0.64, 20.34], [-4.22, -2.46, 20.47]], "largest_force_eV_per_A": 0.065}, "notes_on_the_results": {"warnings": ["In the joined cell, through much of the slab of YbIn, some distances between neighbours have changed by about 0.3 Å beyond any strain, so it may no longer have the structure that is named."]}, "run_times": ["structure search with the learned potential PET-MAD and D3 (62 atoms): 73 s on 16 vCPUs (AMD EPYC).", "r²SCAN+rVV10 relaxation of a slab in our DFT code, 2 runs (20 to 62 atoms): 258 to 1,365 s each on 16 vCPUs (Intel Xeon).", "r²SCAN+rVV10 single point of a slab in our DFT code, 2 runs (20 to 62 atoms): 147 to 728 s each on 16 vCPUs (Intel Xeon).", "r²SCAN+rVV10 relaxation of a slab in our DFT code (42 atoms): 63 s on 16 vCPUs (Intel Xeon).", "r²SCAN+rVV10 single point of a slab in our DFT code (42 atoms): 39 s on 16 vCPUs (Intel Xeon)."]}